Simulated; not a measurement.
{"material": "Pnma GeSe(001) on Pnma SrH₂(100)", "family": "junctions of semiconductors and insulators", "design": {"substrate": "SrH2", "film": "GeSe", "fit": 1}, "method": "One abrupt interface between two stoichiometric slabs in vacuum, at 0 K, with the film strained to the substrate. Indices are on the axes of each space group's standard setting. Each crystal was relaxed beforehand in r²SCAN+rVV10 in VASP. The learned potential PET-MAD ranked its faces and endings, and with D3 chose the arrangement, and but for magnetic metals and some other magnets set the film's thinning and inner displacements and each slab's far face, which DFT holds as they are. r²SCAN+rVV10 in our DFT code (PAW, 480 eV, dipole correction) relaxed up to 6 Å on each side of the interface, and the same atoms of each slab alone, for up to three pairs of endings. The values are those of the pair with the highest work of separation less the cost of its two cuts, which is the potential's. Band edges are those of the unstrained bulk crystals in HSE06, plus any spin–orbit shift from r²SCAN in VASP, lined up by the atoms' potentials in each slab's middle, and followed to the interface along any field there.", "check_against_measurements": {"summary": "The valence offsets were compared with published measurements on 103 pairs, whatever face was measured, and the conduction offsets on 40, many of them derived from measured gaps. They were 0.91 and 0.93 eV off (root mean square). Half of the valence offsets were within 0.38 eV, but 19 missed by over 1 eV, and the worst by 3.9 eV. Sorted afterwards, those with a face that is said to be made neutral by a partly filled plane, or with a warning of a field, did no better than predicting no change, and those with a gap of over 6 eV were about 1.2 eV off. The work and the dipole are unchecked. About a fifth of the library was added after this comparison: most of its magnets, ordered alloys and semimetals, every crystal of over 24 atoms, and those with Pr, Nd or a noble gas.", "properties": {"valence offset": {"bar": "missed, with a mean error in a change of 0.92 eV, against a bar of 0.35 and 1.76 for predicting no change", "least_change_taken_as_resolved": "0.95 eV"}, "conduction offset": {"bar": "missed, with a mean error in a change of 0.70 eV, against a bar of 0.35 and 1.42 for predicting no change", "least_change_taken_as_resolved": "0.95 eV"}}}, "warnings": ["Nothing tests whether the two crystals would react, or whether this interface could be grown. Other faces, endings or oxygen contents can give very different values."], "caution": "Some of these results are doubtful; see the notes after them.", "substrate": {"formula": "SrH2", "space_group": "Pnma", "lattice_lengths_A": [6.319, 3.831, 7.287], "face": "(100)", "cells_in_the_ending": 1, "outer_planes_before_relaxing": "H, H at 0.8 Å, Sr₂ at 1.4 Å, H at 2.1 Å", "hse06_gap_eV": 4.21, "r2scan_rvv10_gap_without_spin_orbit_coupling_eV": 3.66, "spin_orbit_coupling_included": true, "bare_ionisation_energy_eV": 5.83, "bare_electron_affinity_eV": 1.62}, "film": {"formula": "GeSe", "space_group": "Pnma", "lattice_lengths_A": [10.904, 3.785, 4.571], "face": "(001)", "cells_in_the_ending": 1, "outer_planes_before_relaxing": "Ge, Se₂ at 1.8 Å, Ge at 2.3 Å", "note": "The lattice lengths are the unstrained crystal's, and the bare levels the strained film's.", "hse06_gap_eV": 1.33, "r2scan_rvv10_gap_without_spin_orbit_coupling_eV": 1.04, "spin_orbit_coupling_included": true, "bare_ionisation_energy_eV": 4.85, "bare_electron_affinity_eV": 3.51}, "fit": "2 cells of GeSe(001) on 3 of SrH₂(100), with [010] along [010], in 83.8 Å² and 188 atoms; the film is strained by +1.2% and +0.2% in the plane and −0.9% along its normal", "values": {"valence_offset_eV": 1.68, "conduction_offset_eV": -1.2, "work_of_separation_J_per_m2": 0.45, "shortest_distance_across_A": 1.66, "interface_dipole_eV": 0.69, "alignment": "straddling (type I), with the lower conduction edge in GeSe and the higher valence edge in GeSe"}, "standard_errors": {}, "definitions": {"valence_offset_eV": "The film's valence edge less the substrate's.", "conduction_offset_eV": "The film's conduction edge less the substrate's.", "work_of_separation_J_per_m2": "The energy to part the interface into two relaxed slabs, with the film still strained.", "shortest_distance_across_A": "The shortest distance between an atom of the substrate and one of the film.", "interface_dipole_eV": "How far joining raises the film's levels against the substrate's, from where a common vacuum level puts them."}, "search": ["the learned potential PET-MAD, with D3's dispersion, relaxed 32 placings, and has a work of separation of 0.47 J/m² for this one", "SrH₂ ends, before relaxing and in one cell of its face, in H, H at 0.8 Å, Sr₂ at 1.4 Å, H at 2.1 Å", "GeSe ends, before relaxing and in one cell of its face, in Ge, Se₂ at 1.8 Å, Ge at 2.3 Å"], "other_endings": [], "bonding": "shortest distance across 1.66 Å (Ge–H, the film's atom first); contacts within 1.17 times their covalent radii and 0.7 Å of both atoms' shortest: Ge–H 1.2 per nm² at 1.66 Å, Se–Sr 1.2 per nm² at 3.26 Å", "structure": {"cell_A": [[3.831, 0.0, 0.0], [0.0, 21.86, 0.0], [0.0, 0.0, 56.0]], "symbols": "H H Sr Sr H H H H Sr Sr H H H H Sr Sr H H H H Sr Sr H H H H Sr Sr H H H H Sr Sr H H H H Sr Sr H H H H Sr Sr H H H H Sr Sr H H H H Sr Sr H H H H Sr Sr H H H H Sr Sr H H H H Sr Sr H H H H Sr Sr H H H H Sr Sr H H H H Sr Sr H H H H Sr Sr H H H H Sr Sr H H Ge Se Se Ge Ge Se Se Ge Ge Se Se Ge Ge Se Se Ge Ge Se Se Ge Ge Se Se Ge Ge Se Se Ge Ge Se Se Ge Ge Se Se Ge Ge Se Se Ge Ge Se Se Ge Ge Se Se Ge Ge Se Se Ge Ge Se Se Ge Ge Se Se Ge Ge Se Se Ge Ge Se Se Ge Ge Se Se Ge Ge Se Se Ge Ge Se Se Ge", "substrate_atoms": 108, "positions_from_the_learned_potential_A": [[2.88, 4.98, 7.03], [2.88, 0.63, 7.3], [0.97, 6.36, 7.9], [2.88, 2.85, 8.25], [0.96, 4.08, 8.84], [0.96, 1.27, 9.49], [2.88, 5.96, 9.87], [2.88, 3.11, 10.66], [0.96, 4.47, 11.23], [2.88, 0.79, 11.32], [0.96, 6.77, 11.96], [0.96, 2.35, 12.69], [2.87, 4.94, 13.03], [2.87, 0.52, 13.78], [0.96, 6.47, 14.37], [2.87, 2.82, 14.51], [0.96, 4.16, 15.1], [0.96, 1.3, 15.85], [2.87, 5.99, 16.19], [2.87, 3.13, 16.94], [0.96, 4.46, 17.53], [2.87, 0.82, 17.66], [0.96, 6.77, 18.26], [0.96, 2.35, 19.01], [2.87, 4.94, 19.35], [2.85, 0.5, 20.07], [0.93, 6.5, 20.71], [2.82, 2.81, 20.8], [0.9, 4.18, 21.34], [0.9, 1.34, 22.1], [2.77, 6.05, 22.55], [2.75, 3.18, 23.15], [0.81, 4.42, 23.75], [2.83, 0.96, 24.14], [0.74, 6.64, 24.8], [0.91, 2.3, 24.92], [2.88, 12.27, 7.03], [2.88, 7.91, 7.3], [0.97, 13.65, 7.9], [2.88, 10.14, 8.25], [0.96, 11.37, 8.84], [0.96, 8.55, 9.49], [2.88, 13.25, 9.87], [2.88, 10.4, 10.66], [0.96, 11.76, 11.23], [2.88, 8.08, 11.32], [0.96, 14.06, 11.96], [0.96, 9.63, 12.69], [2.87, 12.23, 13.03], [2.87, 7.8, 13.78], [0.96, 13.75, 14.37], [2.87, 10.11, 14.51], [0.96, 11.45, 15.1], [0.96, 8.58, 15.85], [2.87, 13.28, 16.19], [2.87, 10.41, 16.94], [0.96, 11.75, 17.53], [2.87, 8.11, 17.66], [0.96, 14.06, 18.26], [0.96, 9.63, 19.01], [2.87, 12.23, 19.35], [2.85, 7.8, 20.07], [1.04, 13.73, 20.7], [2.88, 10.09, 20.84], [0.98, 11.43, 21.42], [0.93, 8.61, 22.15], [3.07, 13.24, 22.48], [2.83, 10.48, 23.23], [0.93, 11.66, 23.86], [2.73, 8.2, 24.16], [1.3, 13.96, 24.47], [0.83, 9.53, 24.94], [2.88, 19.55, 7.03], [2.88, 15.2, 7.3], [0.97, 20.94, 7.9], [2.88, 17.42, 8.25], [0.96, 18.66, 8.84], [0.96, 15.84, 9.49], [2.88, 20.53, 9.87], [2.88, 17.68, 10.66], [0.96, 19.04, 11.23], [2.88, 15.36, 11.32], [0.96, 21.34, 11.96], [0.96, 16.92, 12.69], [2.87, 19.51, 13.03], [2.87, 15.09, 13.78], [0.96, 21.04, 14.37], [2.87, 17.4, 14.51], [0.96, 18.73, 15.1], [0.96, 15.87, 15.85], [2.87, 20.56, 16.19], [2.87, 17.7, 16.94], [0.96, 19.04, 17.53], [2.87, 15.39, 17.66], [0.96, 21.34, 18.26], [0.96, 16.92, 19.01], [2.87, 19.51, 19.35], [2.94, 15.09, 20.1], [0.93, 21.08, 20.72], [2.88, 17.41, 20.82], [0.96, 18.76, 21.44], [1.1, 15.87, 22.13], [2.86, 20.58, 22.59], [2.91, 17.76, 23.23], [0.97, 19.14, 23.86], [3.23, 15.31, 23.94], [0.91, 21.35, 24.65], [0.12, 17.48, 25.41], [2.26, 10.87, 48.97], [0.34, 9.85, 47.62], [2.25, 2.16, 47.71], [0.34, 7.29, 47.17], [0.33, 1.79, 46.03], [2.26, 7.56, 45.5], [0.34, 4.27, 45.42], [2.25, 10.08, 44.87], [2.25, 4.53, 43.73], [0.34, 9.76, 43.19], [2.26, 2.05, 43.1], [0.34, 7.27, 42.62], [0.34, 1.81, 41.4], [2.26, 7.51, 40.92], [0.34, 4.29, 40.82], [2.25, 10.0, 40.36], [2.25, 4.54, 39.13], [0.34, 9.76, 38.66], [2.26, 2.05, 38.57], [0.34, 7.27, 38.09], [0.34, 1.81, 36.87], [2.26, 7.51, 36.39], [0.34, 4.29, 36.29], [2.25, 10.0, 35.83], [2.25, 4.54, 34.6], [0.34, 9.76, 34.13], [2.26, 2.05, 34.03], [0.34, 7.27, 33.56], [0.34, 1.81, 32.33], [2.26, 7.51, 31.86], [0.4, 4.3, 31.81], [2.29, 10.02, 31.27], [2.33, 4.62, 30.15], [0.39, 9.8, 29.55], [2.35, 2.1, 29.47], [0.46, 7.33, 29.09], [0.45, 1.88, 27.79], [2.42, 7.65, 27.36], [0.55, 4.45, 27.5], [2.49, 5.48, 26.19], [2.26, 21.8, 48.97], [0.34, 20.78, 47.62], [2.25, 13.09, 47.71], [0.34, 18.22, 47.17], [0.33, 12.72, 46.03], [2.26, 18.49, 45.5], [0.34, 15.2, 45.42], [2.25, 21.01, 44.87], [2.25, 15.46, 43.73], [0.34, 20.69, 43.19], [2.26, 12.98, 43.1], [0.34, 18.2, 42.62], [0.34, 12.74, 41.4], [2.26, 18.44, 40.92], [0.34, 15.22, 40.82], [2.25, 20.93, 40.36], [2.25, 15.47, 39.13], [0.34, 20.69, 38.66], [2.26, 12.98, 38.57], [0.34, 18.2, 38.09], [0.34, 12.74, 36.87], [2.26, 18.44, 36.39], [0.34, 15.22, 36.29], [2.25, 20.93, 35.83], [2.25, 15.47, 34.6], [0.34, 20.69, 34.13], [2.26, 12.98, 34.03], [0.34, 18.2, 33.56], [0.34, 12.74, 32.33], [2.26, 18.44, 31.86], [0.28, 15.2, 31.72], [2.18, 20.94, 31.31], [2.19, 15.5, 30.04], [0.24, 20.76, 29.58], [2.3, 12.98, 29.32], [0.14, 18.33, 28.94], [0.4, 12.93, 27.64], [2.0, 18.77, 27.23], [3.82, 15.38, 27.37], [1.48, 16.68, 26.01]], "relaxed_positions_A": [[2.88, 4.98, 7.03], [2.88, 0.63, 7.3], [0.97, 6.36, 7.9], [2.88, 2.85, 8.25], [0.96, 4.08, 8.84], [0.96, 1.27, 9.49], [2.88, 5.96, 9.87], [2.88, 3.11, 10.66], [0.96, 4.47, 11.23], [2.88, 0.79, 11.32], [0.96, 6.77, 11.96], [0.96, 2.35, 12.69], [2.87, 4.94, 13.03], [2.87, 0.52, 13.78], [0.96, 6.47, 14.37], [2.87, 2.82, 14.51], [0.96, 4.16, 15.1], [0.96, 1.3, 15.85], [2.87, 5.99, 16.19], [2.87, 3.13, 16.94], [0.96, 4.46, 17.53], [2.87, 0.82, 17.66], [0.96, 6.77, 18.26], [0.96, 2.35, 19.01], [2.87, 4.94, 19.35], [2.85, 0.51, 20.08], [0.93, 6.5, 20.69], [2.82, 2.82, 20.79], [0.9, 4.19, 21.35], [0.9, 1.33, 22.14], [2.77, 6.04, 22.59], [2.74, 3.16, 23.16], [0.79, 4.41, 23.75], [2.83, 0.94, 24.12], [0.77, 6.56, 24.96], [0.92, 2.3, 24.98], [2.88, 12.27, 7.03], [2.88, 7.91, 7.3], [0.97, 13.65, 7.9], [2.88, 10.14, 8.25], [0.96, 11.37, 8.84], [0.96, 8.55, 9.49], [2.88, 13.25, 9.87], [2.88, 10.4, 10.66], [0.96, 11.76, 11.23], [2.88, 8.08, 11.32], [0.96, 14.06, 11.96], [0.96, 9.63, 12.69], [2.87, 12.23, 13.03], [2.87, 7.8, 13.78], [0.96, 13.75, 14.37], [2.87, 10.11, 14.51], [0.96, 11.45, 15.1], [0.96, 8.58, 15.85], [2.87, 13.28, 16.19], [2.87, 10.41, 16.94], [0.96, 11.75, 17.53], [2.87, 8.11, 17.66], [0.96, 14.06, 18.26], [0.96, 9.63, 19.01], [2.87, 12.23, 19.35], [2.85, 7.81, 20.08], [1.04, 13.73, 20.68], [2.88, 10.09, 20.82], [0.98, 11.43, 21.41], [0.91, 8.6, 22.19], [3.04, 13.22, 22.49], [2.83, 10.45, 23.22], [0.93, 11.63, 23.82], [2.75, 8.19, 24.16], [1.3, 13.92, 24.54], [0.84, 9.51, 24.93], [2.88, 19.55, 7.03], [2.88, 15.2, 7.3], [0.97, 20.94, 7.9], [2.88, 17.42, 8.25], [0.96, 18.66, 8.84], [0.96, 15.84, 9.49], [2.88, 20.53, 9.87], [2.88, 17.68, 10.66], [0.96, 19.04, 11.23], [2.88, 15.36, 11.32], [0.96, 21.34, 11.96], [0.96, 16.92, 12.69], [2.87, 19.51, 13.03], [2.87, 15.09, 13.78], [0.96, 21.04, 14.37], [2.87, 17.4, 14.51], [0.96, 18.73, 15.1], [0.96, 15.87, 15.85], [2.87, 20.56, 16.19], [2.87, 17.7, 16.94], [0.96, 19.04, 17.53], [2.87, 15.39, 17.66], [0.96, 21.34, 18.26], [0.96, 16.92, 19.01], [2.87, 19.51, 19.35], [2.95, 15.1, 20.11], [0.94, 21.08, 20.7], [2.89, 17.41, 20.81], [0.97, 18.76, 21.43], [1.13, 15.85, 22.17], [2.87, 20.56, 22.58], [2.94, 17.72, 23.26], [1.0, 19.13, 23.82], [3.21, 15.28, 23.93], [0.92, 21.34, 24.64], [0.16, 17.5, 25.46], [2.25, 10.92, 48.97], [0.33, 9.9, 47.62], [2.24, 2.21, 47.71], [0.33, 7.34, 47.17], [0.32, 1.84, 46.04], [2.25, 7.61, 45.51], [0.33, 4.32, 45.42], [2.24, 10.13, 44.87], [2.24, 4.58, 43.74], [0.33, 9.81, 43.2], [2.25, 2.1, 43.1], [0.34, 7.32, 42.62], [0.33, 1.86, 41.4], [2.25, 7.56, 40.92], [0.33, 4.34, 40.83], [2.24, 10.05, 40.36], [2.24, 4.59, 39.13], [0.33, 9.81, 38.67], [2.25, 2.1, 38.57], [0.34, 7.32, 38.09], [0.33, 1.86, 36.87], [2.25, 7.56, 36.39], [0.33, 4.34, 36.3], [2.24, 10.05, 35.83], [2.24, 4.59, 34.6], [0.33, 9.81, 34.14], [2.25, 2.1, 34.04], [0.34, 7.32, 33.56], [0.33, 1.86, 32.34], [2.25, 7.56, 31.86], [0.39, 4.34, 31.8], [2.29, 10.05, 31.22], [2.31, 4.62, 30.11], [0.39, 9.79, 29.51], [2.33, 2.11, 29.49], [0.44, 7.3, 29.07], [0.44, 1.95, 27.76], [2.4, 7.66, 27.36], [0.51, 4.5, 27.59], [2.4, 5.48, 26.19], [2.25, 21.85, 48.97], [0.33, 20.83, 47.62], [2.24, 13.14, 47.71], [0.33, 18.27, 47.17], [0.32, 12.77, 46.04], [2.25, 18.54, 45.51], [0.33, 15.25, 45.42], [2.24, 21.06, 44.87], [2.24, 15.51, 43.74], [0.33, 20.74, 43.2], [2.25, 13.03, 43.1], [0.34, 18.25, 42.62], [0.33, 12.79, 41.4], [2.25, 18.49, 40.92], [0.33, 15.27, 40.83], [2.24, 20.98, 40.36], [2.24, 15.52, 39.13], [0.33, 20.74, 38.67], [2.25, 13.03, 38.57], [0.34, 18.25, 38.09], [0.33, 12.79, 36.87], [2.25, 18.49, 36.39], [0.33, 15.27, 36.3], [2.24, 20.98, 35.83], [2.24, 15.52, 34.6], [0.33, 20.74, 34.14], [2.25, 13.03, 34.04], [0.34, 18.25, 33.56], [0.33, 12.79, 32.34], [2.25, 18.49, 31.86], [0.28, 15.24, 31.72], [2.17, 20.98, 31.27], [2.19, 15.53, 30.01], [0.23, 20.77, 29.56], [2.3, 13.01, 29.34], [0.12, 18.31, 28.94], [0.41, 13.0, 27.62], [2.0, 18.78, 27.25], [3.86, 15.45, 27.46], [1.5, 16.7, 26.02]], "largest_force_eV_per_A": 0.061}, "notes_on_the_results": {"warnings": ["The joined cell has rearranged, moving an atom of Ge in GeSe by 1.5 Å, and another search could end elsewhere.", "The calculated cell of GeSe differs in shape from its measured one by over 5%, so the fit and the strains may not be the real crystal's."]}, "run_times": ["structure search with the learned potential PET-MAD and D3 (188 atoms): 375 s on 16 vCPUs (AMD EPYC).", "r²SCAN+rVV10 potentials and edges of a bulk crystal in our DFT code, 2 runs (8 to 12 atoms): 6 to 7 s each on 16 vCPUs (AMD EPYC, Intel Xeon).", "HSE06 band edges of a bulk crystal in our DFT code, 2 runs (8 to 12 atoms): 5 to 10 s each on 16 vCPUs (AMD EPYC).", "r²SCAN+rVV10 relaxation of a slab in our DFT code, 3 runs (80 to 188 atoms): 70 to 804 s each on 16 vCPUs (AMD EPYC).", "r²SCAN+rVV10 single point of a slab in our DFT code, 3 runs (80 to 188 atoms): 50 to 340 s each on 16 vCPUs (AMD EPYC)."]}